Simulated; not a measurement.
{"formula": "BaMg5As4", "space_group": "P-3m1", "property": "point defect", "of": {"defect": "La on Ba's site"}, "method": {"name": "HSE06 supercell at one k-point, with the atoms held where r²SCAN left them after a search in PBEsol, and corrected for its size", "program": "VASP 6.6.1, with our DFT code for the band gap and the permittivities, and pydefect 0.10.1 for the correction"}, "notes": ["Charges from +1 to −1 were calculated, in a supercell of 70 atoms whose images lie 11.6 Å apart. There, at one mean-value k-point, away from Γ, VASP relaxed ten defect structures with PBEsol, and then, with r²SCAN, the best at each charge that the defect held. A relaxation stops, often at its first step in the second functional, once it is predicted to gain under 4 meV more in the first or 8 meV in the second, and that gain is counted. One that runs out of steps may have up to 50 meV left. The size correction (after Kumagai and Oba) uses a static permittivity of 19.5 to 19.7 by axis.", "Only the nearest neighbours are listed, so longer bonds may be left out.", "A shallow level's depth isn't the hybrid's own, since the model takes its mass and permittivity from the study in r²SCAN.", "The remaining notes are on the crystal's structure and ground state.", "The gap in r²SCAN is typically 20 to 30% too narrow, by our tests."], "caution": "Some of these results are doubtful; see the notes after them.", "values": {"host_band_gap_eV": 1.38, "stable_charges": [1, 0], "transition_levels": [{"charges": "+1/0", "above_valence_band_eV": 1.37, "below_conduction_band_eV": 0.02, "kind": "shallow donor"}]}, "structure": {"cell": {"a": 4.373, "c": 14.499}, "sites": [["Ba", "1a", 0, 0, 0], ["Mg", "1b", 0, 0, 0.5], ["Mg", "2d", "1/3", "2/3", 0.2051], ["Mg", "2d", "1/3", "2/3", 0.6627], ["As", "2d", "1/3", "2/3", 0.3931], ["As", "2d", "1/3", "2/3", 0.8507]], "relaxed_in": "r²SCAN", "starting_structure": "a calculated one, made by putting other elements into a structure from the Materials Project or the Crystallography Open Database and relaxing it with the learned potential PET-OMat"}, "ground_state": {"method": "r²SCAN", "program": "our DFT code", "energy_above_hull_meV_per_atom": 27, "magnetic_order": "none"}, "notes_on_the_results": {"notes": ["VASP then ran HSE06 on two of the defect's structures and on the perfect cell, with the atoms held. Those are the states that were stable in r²SCAN or might become so, with any other spin that lay lowest in PBEsol but that neither of the two could hold, and the hybrid hasn't tested any other charge. The valence-band top is the perfect cell's highest level, moved by r²SCAN's step from its k-point to the true top, and the gap of 1.4 eV is HSE06's by our DFT code.", "As the Fermi level rises through the gap, the defect's charge goes from +1 to 0. (+1/0) is shallow: no deeper state of its electron was found, and a hydrogen-like model with a calculated band mass of 0.44 free-electron masses binds it by roughly 0.016 eV. No negative state was found to be stable in the gap.", "Counting from the valence-band top, the study from r²SCAN's energies, in the same gap, has (+1/0) shallow, about 0.016 eV from the conduction-band bottom by a hydrogen-like model.", "At a charge of +1, it has 6 As at 3.20 Å and 6 Mg at 3.90 Å, where Ba had 6 As at 3.33 Å and 6 Mg at 3.90 Å.", "In HSE06 some of the charge is in a band at a charge of 0, so that state is left out.", "Where La has a partly filled d or f shell, its levels are less sure, since its structures and spins come from semilocal functionals, and a hybrid too can misplace such a shell. At a charge of −1 the extra electrons spread widely from each of the search's usual starting structures that settled in PBEsol, whose conduction band lies too low. So four distorted starting structures were relaxed again at a k-point where that band lies 0.54 eV higher. None gave a settled structure with those electrons localised in the gap. A DX centre isn't ruled out.", "These further numbers aren't settled. A state at a charge of 0 isn't counted, since some of the charge is in a band. If it is counted, then by HSE06's own states, at +1 and 0, (+1/0) lies 0.12 eV below the conduction-band bottom. The energy of so spread an electron depends on the cell. At its one k-point, the perfect crystal's lowest empty level lies 0.17 eV above the conduction-band bottom, and the electron gains up to 0.08 eV by exchange with itself."], "on_the_method": {"known_error": "Twenty donors' levels were 0.13 eV from measured ones on average, but the eight deeper than 0.1 eV were 0.3 off and the worst 1.2."}}, "run_times": {"this_property": ["Our DFT code, r²SCAN single point (10 atoms, 54 k-points): 6 s on 4 vCPUs (AMD EPYC).", "Our DFT code, HSE06 single point with band energies (10 atoms, 72 k-points, bands at 1 k-point): 47 s on 16 vCPUs (AMD EPYC).", "Our DFT code, r²SCAN single point with band energies (10 atoms, 98 k-points, bands at 4 k-points): 7 s on 4 vCPUs (AMD EPYC).", "Our DFT code, r²SCAN DFPT Γ-point phonons, permittivity and Born charges with their ground state (10 atoms, 72 k-points, 300-point k-mesh for the density and further k-points of its own for the field's response): 47 s on 16 vCPUs (AMD EPYC).", "pydefect, finite-size charge corrections, 10 runs: 2 s each on 4 vCPUs, summing to 20 s.", "Its runs, timed or not, include those on the perfect crystal, and the semilocal search for the defect's structures."]}}